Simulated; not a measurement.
{"formula": "SrAlRuO6", "space_group": "P312", "property": "electric field gradients and quadrupole couplings", "method": {"name": "r²SCAN", "program": "dft", "known_error": "In our tests on 74 crystals, none a known magnet or with a U, 83 quadrupole couplings lay typically 10% from the measured ones, but small ones can be far off, and in four salts with nearly degenerate d orbitals Fe's Mössbauer splittings were mostly 1.6 to 3 times too large."}, "notes": ["The gradients are for atoms at rest. Vzz is the tensor's principal value of largest size. A coupling is the size of eQVzz/h, for the isotope's tabulated quadrupole moment Q (Stone, IAEA, INDC(NDS)-0833, 2021).", "The gradients are those of the magnetic state, whose order, uneven filling of the orbitals or slight distortion can give a site a gradient or an asymmetry that the structure's symmetry forbids. Where it makes a site's atoms differ, the largest is given. An NQR line leaves out the hyperfine field of that order, which would split it.", "The remaining notes are on the crystal's structure and ground state.", "r²SCAN can choose the wrong magnetic order, or give one to a crystal that really has none."], "caution": "The crystal's structure or ground state is in some doubt; see the notes after the results.", "values": {"sites": {"Sr": {"Vzz_1e21_V_per_m2": -1.86, "asymmetry": 0.0, "isotope": "87Sr", "quadrupole_coupling_size_MHz": 13.7, "highest_NQR_line_MHz": 2.29}, "Al": {"Vzz_1e21_V_per_m2": -0.141, "asymmetry": 0.0, "Vzz_axis": "along c", "isotope": "27Al", "quadrupole_coupling_size_MHz": 0.501, "highest_NQR_line_MHz": 0.15}, "Ru": {"Vzz_1e21_V_per_m2": -15.2, "asymmetry": 0.0, "isotope": "101Ru", "quadrupole_coupling_size_MHz": 169, "highest_NQR_line_MHz": 50.7}, "O": {"Vzz_1e21_V_per_m2": 7.29, "asymmetry": 0.78, "isotope": "17O", "quadrupole_coupling_size_MHz": 4.51, "highest_NQR_line_MHz": 1.24}}}, "structure": {"cell": {"a": 5.021, "c": 5.351}, "sites": [["Sr", "1a", 0, 0, 0], ["Al", "1d", "1/3", "2/3", 0.5], ["Ru", "1f", "2/3", "1/3", 0.5], ["O", "6l", -0.001, 0.3904, 0.6988]], "relaxed_in": "r²SCAN", "starting_structure": "a calculated one from the Alexandria database"}, "ground_state": {"method": "r²SCAN", "program": "dft", "energy_above_hull_meV_per_atom": 114, "magnetic_order": "antiferromagnetic"}, "notes_on_the_results": {"notes": ["By Löwdin's projections, Al's p orbital along the axis of Vzz holds 0.42 electrons, and the two across it 0.43 each on average. These counts move charge from anions to cations, so they compare only between sites with like neighbours, and to about 0.03 electron. In our tests an imbalance of under 0.2 electron followed the gradient poorly.", "The remaining notes are on the crystal's structure and ground state.", "Without a U, the gap in r²SCAN of a compound with moments on an open d shell can be several times too narrow.", "The ground state leaves out spin–orbit coupling, which is strong on Ru, and can change or remove the moments, and with them the order and any gap."]}, "run_times": {"this_property": ["r²SCAN single point with electric field gradients (18 atoms, 500 k-points, spin-polarised): 23 s on 16 vCPUs (AMD EPYC).", "r²SCAN single point (18 atoms, 500 k-points, spin-polarised): 30 s on 16 vCPUs (AMD EPYC).", "Together these used 14 vCPU-minutes."]}}